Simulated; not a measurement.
{"formula": "Sr2Ag6GaAl", "space_group": "C2/m", "property": "relaxed structure and formation energy", "method": {"name": "r²SCAN", "program": "dft", "known_error": "On alloys and other crystals with few anions or none in our tests, it missed measured formation enthalpies by 0.05 eV per atom and volumes by 1.5% on average. Its competing phases and elements may have used any of our builds. Put on one zero, their energies agreed within 0.13 meV per atom in nine of ten, but about one magnetic run in fifty ended in another state."}, "notes": ["A learned potential took the relaxation's first steps, and DFT finished it. No distortion of lower symmetry was looked for, except any that an order of spins or orbitals brings, so the crystal may be unstable against one.", "The hull is built from a list of measured and predicted phases of these elements, in the same method. Most of those were relaxed by a learned potential and then loosely by DFT, which in a few left the potential's cell as it was.", "In our tests the cohesive energies of 22 transition metals missed by 0.4 eV per atom on average, and a compound carries its elements' errors in proportion.", "The states at the Fermi level are averaged over about 0.1 eV.", "A label such as Ag1 counts that element's sites, in the structure's order.", "The formation energy is relative to fcc Sr (ferromagnetic in r²SCAN, unlike the real metal; the moments lower that metal by about 8 meV per Sr atom), fcc Ag, α-Ga and fcc Al.", "Our list of phases has no other structure of this formula, so none was compared."], "structure": {"cell": {"a": 12.826, "b": 5.797, "c": 8.575, "beta": 131.77}, "sites": [["Sr", "4i", 0.2513, 0, 0.7002], ["Ag", "4i", 0.2503, 0, 0.1161], ["Ag", "8j", 0.0196, 0.2495, 0.7687], ["Ga", "2a", 0, 0, 0], ["Al", "2d", 0, 0.5, 0.5]], "relaxed_in": "r²SCAN", "before_relaxation": {"source": "a calculated one from the Alexandria database", "space_group": "C2/m", "cell": {"a": 12.822, "b": 5.962, "c": 8.552, "beta": 131.56}, "sites": [["Sr", "4i", 0.2504, 0, 0.7035], ["Ag", "4i", 0.2506, 0, 0.1179], ["Ag", "8j", 0.0177, 0.2494, 0.7659], ["Ga", "2a", 0, 0, 0], ["Al", "2d", 0, 0.5, 0.5]]}}, "values": {"formation_energy_eV_per_atom": -0.182, "energy_above_hull_meV_per_atom": 103, "cohesive_energy_eV_per_atom": 2.91, "band_gap_eV": 0.0, "states_at_fermi_level_per_eV_per_atom": 0.31, "unenhanced_sommerfeld_coefficient_mJ_per_K2_per_mol_of_atoms": 0.73, "density_g_per_cm3": 6.42, "volume_Å3_per_atom": 23.77, "magnetic_order": "none", "dimensions_of_bonding": 3, "is_polar": false, "nearest_neighbours_Å": {"Ag–Al": 2.59, "Ag–Ga": 2.6, "Sr–Ag": 3.31}, "neighbours": {"Sr": "11 Ag at 3.31 to 3.69 Å, 2 Ga at 3.78 Å and 2 Al at 3.79 Å", "Ag1": "1 Ga at 2.65 Å, 1 Al at 2.65 Å, 4 Ag (2 at 2.81 and 2 at 2.82 Å) and 3 Sr (2 at 3.31 and 1 at 3.57 Å) [2 more Ag at 3.51 Å]", "Ag2": "1 Al at 2.59 Å, 1 Ga at 2.60 Å, 4 Ag at 2.81 to 2.90 Å and 4 Sr (1 at 3.41, 1 at 3.42 and 2 at 3.69 Å)", "Ga": "6 Ag (4 at 2.60 and 2 at 2.65 Å) and 4 Sr at 3.78 Å", "Al": "6 Ag (4 at 2.59 and 2 at 2.65 Å)"}, "lowest_mixture_of_other_formulas": [{"formula": "SrAg5", "space_group": "P6/mmm", "share_of_atoms": 0.467, "formation_energy_eV_per_atom": -0.181, "structure_is_from": "the Materials Project"}, {"formula": "Sr2Ag6Al3", "space_group": "R-3c", "share_of_atoms": 0.367, "formation_energy_eV_per_atom": -0.286, "structure_is_by_analogy": true}, {"formula": "SrGa2", "space_group": "P6/mmm", "share_of_atoms": 0.15, "formation_energy_eV_per_atom": -0.602, "structure_is_from": "the Materials Project"}, {"formula": "SrAg2", "space_group": "Imma", "share_of_atoms": 0.017, "formation_energy_eV_per_atom": -0.287, "structure_is_from": "the Materials Project"}], "energy_above_that_mixture_meV_per_atom": 103}, "notes_on_the_results": {"notes": ["No lower state came from starting with parallel spins."]}, "run_times": {"relaxation_and_ground_state": ["The learned potential PET-MAD, first guess at the structure, which DFT may not use (10 atoms): 16 s on 4 vCPUs (AMD EPYC).", "r²SCAN single point, 2 runs (10 atoms): 19 s (45 k-points, spin-polarised) and 20 s (144 k-points, light settings) on 4 vCPUs (Intel Xeon).", "r²SCAN single point, 3 runs (10 atoms): from 12 s to 18 s (both of those: 144 k-points, spin-polarised, light settings) on 16 vCPUs (Intel Xeon), summing to 46 s.", "r²SCAN relaxation (10 atoms, 180 k-points, 5 steps): 23 s on 16 vCPUs (Intel Xeon).", "r²SCAN single point with band energies (10 atoms, 180 k-points, bands at 254 k-points): 38 s on 16 vCPUs (Intel Xeon).", "Together these used 32 vCPU-minutes."]}}